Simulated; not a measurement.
{"formula": "NaAc3Mn2O9", "space_group": "P-3m1", "property": "magnetocrystalline anisotropy and orbital moments", "method": {"name": "r²SCAN with spin–orbit coupling, in the projected form, by second variation", "program": "dft", "known_error": "On insulators with first-row d³ or high-spin d⁵ ions in our tests, it missed the measured anisotropy by up to 0.35 meV per magnetic atom. On eight of those in the DFT code, second variation missed by up to 0.13 meV, which was half of that crystal's measured value, and gave the wrong sign for one with a tiny anisotropy. r²SCAN has no unique form for spins that can tilt. On 60 random magnets with small cells, in the DFT code but with older PAW data and coarser k-meshes, the spin–orbit part in its multicollinear form, which we trust less, differed from the projected form's by a median of 21%, and had the other sign for 6. In the projected form, second variation came within 10% of self-consistent runs for 56 of the 58 of those that had both."}, "notes": ["In the calculated order, spins are opposed in all of the Mn–Mn pairs at 3.95 Å and in none at 5.59 Å. The real crystal's pattern can be another.", "Spin–orbit coupling is added to the collinear state by second variation. In r²SCAN the spin moments within atomic spheres are Mn ±2.40 μB. This calculation leaves out the U, so its moments and gap differ from the ground state's. Without spin–orbit coupling, and on a rough k-mesh, the gap is about 3.0 eV.", "With so heavy an element, second variation can be a third off a self-consistent result.", "The anisotropy is for 0 K, and includes the dipolar energy. We haven't tested the orbital moments against measurements.", "The remaining notes are on the crystal's structure and ground state.", "In our tests on oxides, the gap in r²SCAN with a U missed measured ones by 0.5 eV on average, and was about as often too wide as too narrow.", "r²SCAN+U can choose the wrong magnetic order, or give one to a crystal that really has none."], "caution": "Some of these results are doubtful; see the notes after them.", "values": {"anisotropy_constant_MJ_per_m3": -0.045, "anisotropy_energy_meV_per_magnetic_atom": -0.026, "easy_plane_at_right_angles_to": "c", "direction_is_clear_of_the_known_error": false, "orbital_moments_μB": {"spins along c": {"Mn": -0.009}, "spins along a": {"Mn": -0.008}}}, "structure": {"cell": {"a": 5.587, "c": 6.879}, "sites": [["Na", "1a", 0, 0, 0], ["Mn", "2d", "1/3", "2/3", 0.3348], ["Ac", "1b", 0, 0, 0.5], ["Ac", "2d", "1/3", "2/3", 0.8377], ["O", "3f", 0.5, 0, 0.5], ["O", "6i", 0.1782, 0.8218, 0.1838]], "relaxed_in": "r²SCAN+U (U = 1.7 eV on Mn)", "starting_structure": "a calculated one from the Alexandria database"}, "ground_state": {"method": "r²SCAN+U", "program": "dft", "energy_above_hull_meV_per_atom": 0, "magnetic_order": "antiferromagnetic"}, "notes_on_the_results": {"notes": ["The spins come out lying in the plane at right angles to c. Along c they cost 0.0263 meV per magnetic atom more, so K = −0.045 MJ/m³, to within about 0.001 from the k-points and their smearing. K is less than semilocal functionals usually miss by in an insulator, so which direction is easier isn't settled.", "In meV per magnetic atom, the energy along a less that along c is made of −0.0168 from spin–orbit coupling in second variation and −0.0095 from the dipolar fields between the atoms (without a sample's shape). Half the change in each element's spin–orbit energy is Na −0.0001, Mn +0.0155, Ac −0.0323, O +0.0011. That splits what two elements cause together equally between them, and would add up to the first part if second order were exact.", "Orbital moments are means over a site's atoms, projected on orthogonalised (Löwdin) atomic orbitals, in second variation, and positive where parallel to the atom's spin.", "The dipolar part is summed over the spin density of the run without spin–orbit coupling. It leaves out each atom's field on itself, taking an atom to be all the points that lie nearest to it. With touching spheres as the atoms, it would be −0.0083 meV per magnetic atom, in place of −0.0095.", "In its projected form, r²SCAN sees the spin density only along the direction that is being tested, so a tilt of the spins away from that direction has no exchange field.", "The finest k-mesh has 512 points, with a smearing of 0.05 eV. The directions are compared by their free energies at that smearing. The PAW data and the cutoff, of 594 eV, are the defaults of the DFT code."]}, "run_times": {"this_property": ["r²SCAN single point (15 atoms, 4×4×4 k-mesh, spin-polarised): 18 s on 4 vCPUs (Intel Xeon).", "NumPy and SciPy, dipolar sum over the spin density: 8 s on 4 vCPUs (Intel Xeon).", "r²SCAN single point with force-theorem magnetic anisotropy, continued from the converged state (15 atoms, 4×4×4 k-mesh, 8×8×8 k-mesh for the non-self-consistent bands, spin-polarised): 2.4 min on 4 vCPUs (Intel Xeon).", "Together these used 11 vCPU-minutes."]}}